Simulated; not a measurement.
{"formula": "CuB2O4", "space_group": "I-42d", "property": "the electronic and static permittivities, Born charges and optical vibrations at Γ", "method": {"name": "the dielectric response, starting from the crystal as relaxed in HSE06", "program": "our DFT code", "run_in": "HSE06", "as_run": ["Our DFT code calculated the response to a field and the vibrations at Γ by perturbation theory in HSE06, for the relaxed crystal, in its magnetic order and averaged over that order's domains. The force constants come from a coarser k-mesh than usual, on which soft polar vibrations come out too soft."], "by_quantity": ["birefringence: HSE06, of the electrons alone, at long wavelengths; in size", "refractive index: HSE06, of the electrons alone, at long wavelengths"], "in_general": "Perturbation theory gives the electronic permittivity and, except in most magnets, the Born charges. Where it can't take the ground state's functional, another stands in. Harmonic vibrations give the ions' part. Against measurements, r²SCAN's electronic permittivity was typically 5% off (HSE06's 2%), at worst 31% high or 66% low, and the top frequency 3%. Across 120 crystals, r²SCAN's static permittivity was typically 4% off below 20, and 21% above. Our DFT code gives the electrons' response and force constants. A repeat uses VASP. Our own scripts take slopes where runs give only forces or Berry phases, impose symmetry and sum rules, find the modes, and apply Gonze and Lee's formulas."}, "caution": "Some of these results are doubtful; see the notes after them.", "structure": {"cell": {"a": 11.479, "c": 5.628}, "sites": [["Cu", "4a", 0, 0, 0], ["Cu", "8d", 0.4184, 0.25, 0.125], ["B", "8d", 1, 0.25, 0.125], ["B", "16e", 0.1479, 0.6852, 0.447], ["O", "8d", 0.2527, 0.25, 0.125], ["O", "8d", 0.5841, 0.25, 0.125], ["O", "16e", 0.069, 0.6591, 0.2461], ["O", "16e", 0.0742, 0.1879, 0.2971]], "relaxed_in": "HSE06", "starting_structure": "a measured one from the Crystallography Open Database"}, "values": {"electronic_permittivity": 3.14, "static_permittivity": 5.8, "refractive_index": 1.773, "birefringence": 0.022, "lowest_optical_vibration_at_Γ_in_cm⁻¹": 112, "highest_vibration_at_Γ_without_the_longitudinal_shift_in_cm⁻¹": 1218, "highest_vibration_at_Γ_with_the_longitudinal_shift_in_cm⁻¹": 1241}, "notes_on_the_results": {"notes": ["Our DFT code calculated the response to a field and the vibrations at Γ by perturbation theory in HSE06, for the relaxed crystal, in its magnetic order and averaged over that order's domains. The force constants come from a coarser k-mesh than usual, on which soft polar vibrations come out too soft.", "Electronic permittivity ε∞, with the ions held: 3.17 in the plane of a and b and 3.09 along c, with a mean of 3.14. Well below the gap and above the vibrations, the mean gives a refractive index of 1.773, and the birefringence is 0.022, with the lower index for a field along c.", "Born charges in e, as means over directions, with their range over an element's sites: Cu +1.98 to +2.00, B +2.43 to +2.44, O −1.76 to −1.66.", "Static permittivity, with the ions free and the cell held: 5.73 in the plane of a and b and 5.90 along c, with a mean of 5.79. Of the 2.64 that the ions add to the mean, 0.34 comes from the vibration at 950 cm⁻¹ (kinetic energy 50% O and 50% B), 0.31 from that at 303 cm⁻¹ (57% O and 36% Cu) and 0.27 from that at 928 cm⁻¹ (55% O and 45% B). The lowest vibration that adds 0.1 or more is at 212 cm⁻¹ (58% O, 29% Cu and 13% B), and adds 0.11. The polar vibrations' mean frequency, weighted by what each adds and taken over inverse squares, is 417 cm⁻¹. That leaves out those under 212 cm⁻¹, which together add only 0.02.", "Optical vibrations at Γ, without the longitudinal shift, run from 112 to 1218 cm⁻¹, and number 123. The lowest one's kinetic energy is 73% Cu and 22% O, and the highest one's 78% B and 22% O. With the field that a long polar wave brings, the highest frequency in any direction is 1241 cm⁻¹, and that vibration's kinetic energy is 67% B and 33% O."]}, "run_times": {"this_calculation": ["Our DFT code, HSE06 DFPT Γ-point phonons with their ground state (42 atoms, 3×3×3 k-mesh, spin-polarised): 4.2 h on 32 vCPUs (AMD EPYC).", "Our DFT code, HSE06 single point (42 atoms, 24 k-points, spin-polarised): 1.9 min on 16 vCPUs (AMD EPYC).", "Our DFT code, HSE06 DFPT permittivity and Born charges with their ground state (42 atoms, 24 k-points, spin-polarised): 20 min on 32 vCPUs (AMD EPYC).", "Together these used 145 vCPU-hours."]}}